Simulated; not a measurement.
{"formula": "Ni2MnF6", "space_group": "P-31m", "property": "magnetic ordering temperature, exchange couplings and magnons", "method": {"name": "r²SCAN+U (U = 2.4 eV on Ni and 1.7 eV on Mn) fit to collinear orders' energies, with a classical Monte Carlo", "program": "The DFT code and UppASD 6.0.2", "known_error": "On oxides and fluorides with a U it was mostly too low, and came within a quarter of the measured ordering temperature for 7 of 9 in our first test but only 1 of 11 in a second, where it gave 0.1 to 2 times the measured one, and it was far too high for a ferromagnetic iodide."}, "notes": ["The couplings are from the energies of collinear orders, with the relaxed crystal held. 13 runs were made, in cells of up to 18 atoms. The k-meshes have 45 to 96 points.", "In a ferrimagnet the Curie–Weiss temperature describes only the susceptibility far above the transition, and says little about the transition itself.", "The magnons are from linear spin-wave theory without anisotropy.", "The Curie–Weiss temperature is much rougher than an ordering temperature, and can have the wrong sign where couplings compete.", "A coupling's neighbours are the number of such pairs that an atom of its first site has, on average.", "With a U the couplings and magnons may still be too strong. Classical spins order too low, which can hide that in the temperature.", "The remaining notes are on the crystal's structure and ground state.", "In our tests on five chlorides and bromides, the gap in r²SCAN with a U was up to 1.5 eV too narrow. We have tested no fluoride, whose gap may be several eV too narrow.", "r²SCAN+U can choose the wrong magnetic order, or give one to a crystal that really has none."], "structure": {"cell": {"a": 5.129, "c": 4.606}, "sites": [["Ni", "2c", "1/3", "2/3", 0], ["Mn", "1b", 0, 0, 0.5], ["F", "6k", 0.3416, 0, 0.2353]], "relaxed_in": "r²SCAN+U (U = 2.4 eV on Ni and 1.7 eV on Mn)", "starting_structure": "a calculated one from the Alexandria database"}, "values": {"curie_temperature_K": 92, "mean_field_temperature_K": 118, "curie_weiss_temperature_K": -96, "model_keeps_the_order": true, "magnon_bandwidth_meV": 27, "spin_wave_stiffness_meV_Å2": 384, "exchange_stiffness_pJ_per_m": 1.5, "mean_spins_with_what_they_induce_μB": {"Ni": 2.0, "Mn": 5.0}, "chief_couplings": [{"pair": "Ni–Ni", "distance_Å": 2.96, "neighbours": 3, "spins": "parallel", "J_meV": 1.09}, {"pair": "Ni–Ni", "distance_Å": 4.61, "neighbours": 2, "spins": "parallel", "J_meV": -0.15}, {"pair": "Ni–Ni", "distance_Å": 5.13, "neighbours": 6, "spins": "parallel", "J_meV": 0.05}, {"pair": "Ni–Ni", "distance_Å": 5.48, "neighbours": 6, "spins": "parallel", "J_meV": -0.03}, {"pair": "Ni–Mn", "distance_Å": 3.75, "neighbours": 6, "spins": "opposed", "J_meV": -3.44}, {"pair": "Mn–Mn", "distance_Å": 4.61, "neighbours": 2, "spins": "parallel", "J_meV": -0.35}]}, "ground_state": {"method": "r²SCAN+U", "program": "dft", "energy_above_hull_meV_per_atom": 7, "magnetic_order": "ferrimagnetic"}, "notes_on_the_results": {"notes": ["They are fitted to E = −Σ J e·e over pairs of unit vectors, so a positive J favours parallel spins. There are 7 couplings, out to 5.5 Å, which take in those of longer bonds. Of the couplings, 1 is too small to tell from none, and taken as none. The fit misses the energies by 0.04 meV per spin, where those energies span 28 meV per spin.", "All of one atom's couplings add up to: Ni +23.7, Mn +40.6 meV. In such a sum each counts as positive where it favours this order. In the model, parallel spins lie 28 meV per spin above this order, with the structure held.", "In the model this order is stable against every small turn, so no spiral, canting or other order lies lower.", "With the same couplings, quantum spins that all had one S would have mean-field and Curie–Weiss temperatures (S + 1)/S times as large as these classical ones. But the model's moments differ in size, and if the real spins do too, no such factor holds."]}, "run_times": {"this_property": ["r²SCAN+U single point, 12 runs (spin-polarised): from 8 s (9 atoms, 96 k-points) to 25 s (18 atoms, 45 k-points) on 4 vCPUs (AMD EPYC), summing to 2.8 min.", "r²SCAN+U single point (18 atoms, 45 k-points, spin-polarised): 8 s on 16 vCPUs (AMD EPYC).", "UppASD, classical Heisenberg Monte Carlo temperature scan with the model's ground state and spin waves (3 spins and 30 couplings per cell, supercells of some thousands of spins): 16 s on 16 vCPUs (Intel Xeon).", "Together these used 18 vCPU-minutes."]}}